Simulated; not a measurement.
{"material": "amorphous SiO₂/largely crystalline HfO₂ with an oxide layer of Ra", "family": "dipole layers between amorphous silica and largely crystalline hafnia", "design": {"dopant": "Ra", "codopant": null, "share": 50}, "added_cations_1e14_per_cm2": {"Ra": 7.26}, "method": "Learned potentials made this structure. NEP89 quenched the two films, and PET-MAD relaxed them, and then, with every mass set to 25 u, melted the middle of the stack at 5000 K, held it at 3200 K for 4.5 ps, cooled it to 1400 K in 9 ps and then to 100 K, and relaxed it. r²SCAN at 500 eV (PAW, Γ point, dipole correction) then relaxed it for up to 12 steps, towards 0.12 eV/Å. Atoms tagged 0 stayed where the potentials put them, and those tagged 2 moved as one body. The undoped stacks' and crystalline oxides' values were calculated beforehand in the DFT code, with the same PAW files. A threshold shift is the vacuum step of a blank, which is the same stack with a layer of HfO₂, less this stack's.", "check_against_measurements": "This method missed its check: for six elements, differences between mean shifts were 0.32 V off, where 0.25 was allowed and predicting no change gives 0.44. That supports a large change's direction, and not its size. The other quantities are unchecked. No measured shift was compared for Ra.", "limits": "There is no silicon channel, gate metal or fixed charge, and the layer was put at the interface by hand. The potentials have no explicit long-range electrostatics. PET-MAD's energies favour large dipoles more than r²SCAN's do, so it probably exaggerates differences between layers. The slab's free faces can set its gap. The melt's height is fixed by an assumed volume for each oxide, which the added thickness mostly repeats.", "note": "This is one small glass. Its step scatters from glass to glass by 0.6 to 1.2 V, depending on the layer, so only the mean of many is a prediction. A state's shares are as the DFT code divides it among the atoms, and another division would give other shares.", "zero_of_the_shifts": "The blank only adds HfO₂ to HfO₂, which should shift nothing, yet its vacuum step lies 0.26 ± 0.05 V from that of the stack with no layer, for an unknown cause. So the zero of these shifts is unsure by about that much, and those from the blank were mostly more negative than the measured ones.", "threshold_shift_of_all_cells_V": {"mean": -1.057, "standard_error": 0.083, "cells": 127, "mean_from_the_stack_with_no_layer": -0.793}, "r2SCAN": {"vacuum_step_hafnia_less_silica_eV": -1.152, "slab_gap_eV": 3.839, "highest_filled_state_shares": {"O": 0.91, "Si": 0.0, "Hf": 0.04, "Ra": 0.05}, "lowest_empty_state_shares": {"O": 0.49, "Si": 0.0, "Hf": 0.42, "Ra": 0.08}, "threshold_shift_V": -1.234, "largest_force_left_eV_per_angstrom": 0.063, "dopants": {"Ra": {"effective_coordination_number": 5.48, "oxygen_bond_angstrom": 2.792, "share_of_its_oxygens_on_Si": 0.31, "share_of_its_oxygens_on_Hf": 0.78}}, "Si_O_Si_bridges": 44, "oxygens_on_one_Si": 8, "O_O_bonds": 0}, "structure_from_the_learned_potentials": {"cell_angstrom": [10.5, 10.5, 30.0], "elements": "O Si Si Si O O O Si O O O Si Si O Si O Si Si Si O Si O O Si O O O Si Si O O O O O Si O O Si O O Si O O O O Si O O Si O O O O Si O Si O O O Si Si O O Si O O O O O O O O Hf O O Hf O O O O Hf O O Hf Hf O Hf O O O Hf O Hf O O O O O Hf O Hf O O O Hf O O Hf O O Hf Hf O O Hf O O O O Hf Hf O O O O Hf O Hf O O Hf O O O Hf O O O Hf O Hf O O Hf O O O Ra Ra O Ra Ra Ra O O Ra O O Ra Ra", "tags": "1110001111100100011011100101100111000101100000110010101100000111001000012121221112122112221111122121211122121111212222112211112222121122222211211111111111111111", "positions_angstrom": [[3.356, 2.021, 11.75], [4.673, 2.534, 10.932], [6.274, 7.544, 9.091], [1.159, 3.825, 5.938], [6.919, 7.622, 5.954], [6.469, 1.469, 6.175], [10.214, 4.106, 9.86], [9.18, 3.609, 11.024], [7.842, 9.613, 13.526], [7.83, 10.257, 10.972], [5.56, 8.805, 9.843], [8.874, 3.632, 6.263], [10.361, 4.846, 8.439], [4.138, 0.56, 13.839], [3.841, 4.795, 5.742], [1.033, 4.197, 7.525], [7.846, 0.888, 6.852], [8.326, 0.946, 9.94], [4.594, 10.112, 9.933], [4.77, 3.497, 5.343], [5.912, 4.234, 13.335], [9.937, 0.87, 9.987], [10.03, 9.357, 12.107], [8.081, 8.376, 6.837], [1.217, 0.791, 8.175], [8.353, 5.0, 11.412], [1.856, 8.238, 7.355], [1.698, 7.575, 14.106], [0.552, 10.432, 9.331], [8.982, 2.022, 6.557], [10.392, 9.069, 8.807], [5.662, 3.203, 12.048], [6.515, 6.414, 10.196], [6.225, 5.781, 12.728], [2.26, 1.358, 7.072], [3.602, 4.779, 7.341], [3.718, 9.927, 8.565], [8.419, 9.199, 12.104], [2.317, 4.683, 5.149], [8.089, 2.473, 10.483], [3.324, 0.566, 12.48], [7.567, 8.204, 8.397], [1.594, 2.268, 5.923], [10.159, 4.002, 5.312], [4.715, 6.122, 5.42], [6.066, 3.047, 6.226], [4.536, 4.362, 14.236], [5.194, 1.169, 10.11], [0.318, 7.854, 7.831], [0.245, 6.421, 8.605], [1.536, 9.896, 10.496], [8.157, 9.908, 6.296], [0.243, 7.855, 14.674], [4.162, 3.597, 8.283], [9.896, 3.165, 12.368], [7.289, 6.195, 11.558], [7.372, 3.883, 5.702], [3.384, 2.216, 7.884], [7.768, 0.681, 8.438], [3.17, 9.232, 7.189], [5.41, 7.195, 6.43], [4.208, 3.699, 9.896], [8.059, 7.599, 11.901], [1.116, 9.523, 12.014], [5.585, 6.609, 7.945], [2.811, 0.039, 6.296], [3.932, 9.939, 11.436], [9.612, 7.793, 6.71], [8.996, 4.578, 7.586], [4.389, 8.449, 6.498], [5.712, 3.369, 7.798], [1.856, 8.207, 12.589], [4.229, 0.017, 24.422], [4.196, 2.27, 20.503], [5.702, 0.018, 23.037], [8.098, 0.231, 20.478], [2.937, 8.775, 24.794], [8.222, 7.016, 22.843], [2.006, 5.962, 13.934], [1.398, 8.474, 21.103], [2.935, 1.843, 18.993], [8.225, 3.517, 22.844], [6.919, 8.989, 21.192], [4.229, 3.518, 24.425], [6.813, 5.27, 23.328], [7.938, 2.296, 16.605], [7.85, 3.518, 20.638], [5.696, 7.019, 23.035], [0.13, 1.767, 24.845], [0.13, 8.769, 24.847], [9.779, 1.816, 17.417], [1.426, 5.211, 21.209], [0.412, 3.463, 20.522], [6.733, 1.692, 21.283], [6.839, 3.202, 18.964], [2.976, 0.019, 22.836], [5.377, 8.766, 24.85], [1.088, 0.857, 18.623], [9.481, 3.517, 24.425], [5.232, 6.731, 16.008], [1.563, 5.272, 23.323], [9.438, 4.882, 20.776], [9.278, 2.042, 20.707], [6.758, 5.214, 21.21], [1.566, 1.77, 23.322], [0.445, 7.021, 23.032], [0.379, 3.214, 16.235], [6.816, 1.768, 23.33], [9.776, 9.761, 20.266], [1.479, 1.769, 21.175], [0.707, 4.829, 17.506], [0.23, 6.781, 20.548], [5.701, 3.519, 23.038], [8.339, 0.6, 18.479], [1.566, 8.77, 23.32], [0.45, 0.019, 23.031], [0.128, 5.269, 24.848], [5.375, 5.269, 24.851], [3.229, 10.403, 19.894], [6.489, 1.291, 17.694], [9.479, 7.018, 24.424], [8.227, 0.012, 22.844], [10.015, 3.557, 18.655], [6.108, 10.25, 16.532], [1.026, 6.491, 18.801], [1.096, 10.388, 20.487], [2.974, 3.52, 22.841], [9.484, 0.016, 24.424], [8.188, 5.27, 24.798], [8.19, 1.77, 24.799], [4.868, 0.542, 20.995], [2.934, 5.274, 24.794], [10.204, 0.53, 16.04], [2.007, 3.607, 19.09], [6.815, 8.768, 23.328], [2.97, 7.028, 22.838], [0.449, 3.52, 23.032], [2.938, 1.771, 24.793], [4.226, 7.02, 24.423], [5.378, 1.768, 24.85], [7.264, 7.094, 20.551], [2.641, 5.004, 16.695], [8.188, 8.768, 24.801], [3.625, 5.878, 15.278], [8.954, 7.25, 19.639], [4.299, 1.843, 17.564], [9.727, 5.792, 16.633], [5.501, 8.88, 14.175], [2.711, 2.244, 15.296], [5.982, 0.142, 19.415], [4.055, 5.025, 20.411], [9.87, 5.337, 13.967], [9.832, 8.613, 16.993], [7.166, 3.844, 14.232], [5.916, 6.929, 19.17], [4.448, 8.644, 17.871], [1.736, 0.285, 12.863], [2.945, 7.922, 15.125], [8.668, 1.543, 14.079], [7.149, 4.988, 16.998]]}, "structure_after_r2SCAN": {"cell_angstrom": [10.5, 10.5, 30.0], "elements": "O Si Si Si O O O Si O O O Si Si O Si O Si Si Si O Si O O Si O O O Si Si O O O O O Si O O Si O O Si O O O O Si O O Si O O O O Si O Si O O O Si Si O O Si O O O O O O O O Hf O O Hf O O O O Hf O O Hf Hf O Hf O O O Hf O Hf O O O O O Hf O Hf O O O Hf O O Hf O O Hf Hf O O Hf O O O O Hf Hf O O O O Hf O Hf O O Hf O O O Hf O O O Hf O Hf O O Hf O O O Ra Ra O Ra Ra Ra O O Ra O O Ra Ra", "tags": "1110001111100100011011100101100111000101100000110010101100000111001000012121221112122112221111122121211122121111212222112211112222121122222211211111111111111111", "positions_angstrom": [[3.392, 1.995, 11.757], [4.689, 2.528, 10.933], [6.28, 7.535, 9.096], [1.159, 3.825, 5.938], [6.919, 7.622, 5.954], [6.469, 1.469, 6.175], [10.21, 4.091, 9.849], [9.169, 3.572, 11.012], [7.626, 9.577, 13.438], [7.839, 10.233, 10.916], [5.555, 8.795, 9.817], [8.874, 3.632, 6.263], [10.361, 4.846, 8.439], [4.214, 0.512, 13.83], [3.841, 4.795, 5.742], [1.033, 4.197, 7.525], [7.846, 0.888, 6.852], [8.324, 0.948, 9.934], [4.598, 10.106, 9.936], [4.77, 3.497, 5.343], [5.884, 4.24, 13.314], [9.934, 0.902, 9.947], [9.966, 9.523, 12.235], [8.081, 8.376, 6.837], [1.217, 0.791, 8.175], [8.378, 4.981, 11.415], [1.856, 8.238, 7.355], [1.565, 7.445, 14.109], [0.547, 10.436, 9.346], [8.982, 2.022, 6.557], [10.392, 9.069, 8.807], [5.7, 3.218, 12.006], [6.539, 6.404, 10.189], [6.262, 5.788, 12.722], [2.26, 1.358, 7.072], [3.602, 4.779, 7.341], [3.718, 9.927, 8.565], [8.369, 9.2, 12.1], [2.317, 4.683, 5.149], [8.062, 2.481, 10.427], [3.381, 0.537, 12.488], [7.567, 8.204, 8.397], [1.594, 2.268, 5.923], [10.159, 4.002, 5.312], [4.715, 6.122, 5.42], [6.066, 3.047, 6.226], [4.459, 4.322, 14.118], [5.204, 1.158, 10.099], [0.318, 7.854, 7.831], [0.245, 6.421, 8.605], [1.476, 9.898, 10.549], [8.157, 9.908, 6.296], [0.11, 7.644, 14.707], [4.162, 3.597, 8.283], [9.85, 3.054, 12.338], [7.331, 6.191, 11.55], [7.372, 3.883, 5.702], [3.384, 2.216, 7.884], [7.768, 0.681, 8.438], [3.17, 9.232, 7.189], [5.41, 7.195, 6.43], [4.202, 3.689, 9.89], [8.14, 7.583, 11.841], [1.064, 9.564, 12.088], [5.585, 6.609, 7.945], [2.811, 0.039, 6.296], [3.919, 9.911, 11.415], [9.612, 7.793, 6.71], [8.996, 4.578, 7.586], [4.389, 8.449, 6.498], [5.712, 3.369, 7.798], [1.74, 8.219, 12.659], [3.96, -0.354, 24.532], [3.967, 1.867, 20.548], [5.432, -0.353, 23.147], [7.854, -0.109, 20.549], [2.667, 8.403, 24.904], [7.952, 6.645, 22.953], [1.891, 5.856, 13.833], [1.119, 8.116, 21.232], [2.706, 1.447, 19.04], [7.955, 3.146, 22.954], [6.658, 8.612, 21.304], [3.96, 3.146, 24.535], [6.544, 4.899, 23.439], [7.696, 1.977, 16.686], [7.576, 3.166, 20.728], [5.427, 6.647, 23.145], [-0.139, 1.396, 24.955], [-0.14, 8.397, 24.958], [9.553, 1.448, 17.463], [1.168, 4.824, 21.323], [0.17, 3.103, 20.571], [6.481, 1.329, 21.394], [6.578, 2.892, 19.074], [2.706, -0.353, 22.946], [5.108, 8.395, 24.96], [0.827, 0.474, 18.728], [9.212, 3.146, 24.535], [5.026, 6.427, 16.099], [1.293, 4.901, 23.433], [9.185, 4.52, 20.844], [9.017, 1.703, 20.794], [6.503, 4.853, 21.343], [1.297, 1.398, 23.432], [0.176, 6.649, 23.142], [0.211, 2.819, 16.318], [6.547, 1.396, 23.44], [9.528, 9.425, 20.392], [1.208, 1.409, 21.29], [0.537, 4.454, 17.536], [0.02, 6.406, 20.616], [5.432, 3.147, 23.148], [8.112, 0.275, 18.578], [1.296, 8.399, 23.43], [0.181, -0.352, 23.141], [-0.142, 4.898, 24.958], [5.105, 4.898, 24.961], [2.989, 10.011, 19.982], [6.276, 0.95, 17.758], [9.21, 6.647, 24.535], [7.958, -0.36, 22.954], [9.818, 3.221, 18.72], [5.946, 9.922, 16.63], [0.844, 6.108, 18.899], [0.849, 10.037, 20.591], [2.704, 3.149, 22.951], [9.215, -0.356, 24.534], [7.918, 4.899, 24.908], [7.921, 1.399, 24.91], [4.63, 0.14, 21.05], [2.664, 4.902, 24.904], [9.934, 0.158, 16.123], [1.819, 3.229, 19.169], [6.545, 8.397, 23.438], [2.7, 6.656, 22.949], [0.179, 3.149, 23.142], [2.668, 1.399, 24.903], [3.957, 6.648, 24.533], [5.108, 1.396, 24.961], [7.063, 6.724, 20.658], [2.383, 4.681, 16.556], [7.918, 8.396, 24.911], [3.438, 5.678, 15.244], [8.752, 6.913, 19.742], [4.044, 1.442, 17.612], [9.611, 5.475, 16.692], [5.389, 8.692, 14.288], [2.572, 2.059, 15.284], [5.764, -0.222, 19.494], [3.817, 4.624, 20.584], [9.752, 5.146, 14.033], [9.734, 8.235, 17.139], [7.101, 3.834, 14.258], [5.758, 6.539, 19.272], [4.309, 8.277, 17.95], [1.788, 0.291, 12.9], [2.813, 7.747, 15.151], [8.51, 1.437, 14.116], [7.006, 4.695, 17.06]]}, "run_times": ["melt and quench of 2 cells with the learned potential PET-MAD, 64 runs (160 atoms): 1,939 to 7,159 s each on 4 vCPUs (AMD EPYC, Intel Xeon).", "r²SCAN relaxation, 127 runs (160 atoms): 325 to 2,593 s each on 16 vCPUs (AMD EPYC, Intel Xeon).", "HSE06 single point, 4 runs (160 atoms): 514 to 801 s each on 16 vCPUs (AMD EPYC, Intel Xeon)."]}